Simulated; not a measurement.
{"material": "amorphous Ta₇₉La₂₁ oxide", "family": "amorphous high-κ oxides", "design": {"base": "Ta", "second": "La", "second_percent": 21, "third": null, "third_percent": 0, "fourth": null, "fourth_percent": 0, "nitrogen": 0}, "nominal_atomic_percent": {"La": 6.38, "O": 69.6, "Ta": 24.01}, "method": "One cell of this glass, which learned potentials quenched from the melt and DFT then relaxed. One cell's values scatter about the glass's. Springs kept the hot anions from pairing. So fast a quench leaves more disorder than a real glass has, and the composition may really crystallise or unmix. VASP then calculated the cells in r²SCAN+rVV10 at one k-point, without spin. A cell counts as relaxed if no force is over 0.15 eV/Å. A learned potential proposes how the ions follow a strain or a field, and directions in which it slides are pinned. That can leave one cell's modulus a fifth too high. The moduli are Voigt's averages, an upper bound. Neighbours are counted within 1.32 times the cation's usual distance to its three nearest anions, and their means are over the cations. The mean bond length averages each kind of bond's median. The formation energy is from the elements' crystals and molecules, whose runs had their own cutoff and k-meshes, with no correction. The electrons' responses are plain r²SCAN's. The spectrum is of independent electrons on a finer mesh, with the empty bands raised by HSE06's shift. Tauc's line is fitted where α is 30,000 to 200,000 per cm, and no gap is given where it ends well below the cells' lowest transitions. The index is at 633 nm, from ε∞ in a finite field, with that spectrum's dispersion.", "check_against_measurements": {"summary": "Against measurements on dense films and bulk glasses of oxides and oxynitrides, this method's mean error, and its root-mean-square error in a change, were: density 1% low and 5% (45 cases); Young's modulus 18% low and 21% (29 cases); index 1% high and 3% (34 cases); dielectric constant κ 3% low and 37% (76 cases); Tauc gap 13% low and 23% (31 cases, and 1 with no value). Over amorphous materials of all sorts, they were 1% high and 2% for 50 bond lengths, and 1% high and 13% for 53 coordination numbers. No formation energy or thermal conductivity was compared.", "properties": {"density": {"bar": "met", "least_change_taken_as_resolved": "12%"}, "Young's modulus": {"bar": "missed, with an error in a change of 21% (23% among films), against a bar of 11% and 64% for predicting no change", "least_change_taken_as_resolved": "26%"}, "refractive index": {"bar": "missed, with an error in a change of 4.1% among films, against a bar of 3.5% and 19% for predicting no change", "least_change_taken_as_resolved": "7%"}, "dielectric constant κ": {"bar": "missed, with an error in a change of 37% (45% among films), against a bar of 15% and 90% for predicting no change", "least_change_taken_as_resolved": "57%"}, "Tauc gap": {"bar": "missed, with an error in a change of 23%, against a bar of 9% and 39% for predicting no change", "least_change_taken_as_resolved": "26%"}, "mean bond length": {"bar": "missed, with an error in a change of 2.7% among films, against a bar of 2% and 22% for predicting no change", "least_change_taken_as_resolved": "4%"}, "mean coordination number": {"bar": "missed, with an error in a change of 13% (15% among films), against a bar of 10% and 69% for predicting no change", "least_change_taken_as_resolved": "17%"}}}, "atoms_in_the_cell": {"La": 6, "O": 69, "Ta": 24}, "density_g_per_cm3": 7.172, "youngs_modulus_gpa": 75.148, "mean_coordination": 6.0, "mean_bond_length_angstrom": 2.096, "formation_energy_ev_per_atom": -3.173, "static_dielectric_constant": 16.869, "refractive_index": 2.046, "tauc_gap_ev": 4.897, "bulk_modulus_gpa": 71.891, "shear_modulus_gpa": 28.341, "electronic_dielectric_constant": 4.029, "hse06_gap_between_levels_at_gamma_ev": 4.767, "failures": [], "structure_from_the_learned_potential": {"cubic_cell_side_angstrom": 11.336, "positions_angstrom": {"La": [[3.301, 2.094, 3.544], [0.227, 1.669, 7.121], [8.281, 8.821, 1.453], [6.408, 8.538, 5.453], [7.345, 2.677, 6.044], [0.472, 8.95, 9.639]], "O": [[0.473, 6.533, 5.998], [2.609, 1.966, 8.328], [6.642, 4.819, 2.449], [10.736, 10.719, 0.007], [2.359, 11.062, 4.013], [0.383, 6.606, 9.273], [0.727, 10.298, 2.216], [7.888, 0.093, 8.787], [1.342, 3.563, 10.372], [5.486, 0.353, 10.06], [1.674, 11.187, 6.755], [5.559, 8.651, 1.159], [9.98, 0.01, 6.713], [10.473, 3.837, 2.154], [1.277, 5.58, 0.806], [7.89, 3.885, 11.319], [4.204, 0.23, 1.878], [7.238, 6.975, 0.064], [3.758, 2.528, 10.592], [7.875, 10.789, 0.151], [8.193, 1.892, 3.394], [11.038, 1.52, 3.302], [6.594, 1.717, 0.801], [3.126, 5.492, 5.177], [2.579, 8.692, 8.455], [6.116, 6.203, 4.593], [4.994, 3.391, 5.202], [8.527, 5.604, 9.483], [10.283, 3.945, 8.316], [1.888, 3.524, 2.418], [9.389, 1.374, 0.873], [5.406, 1.453, 7.542], [4.2, 4.241, 7.491], [3.967, 1.01, 5.563], [10.689, 8.77, 7.383], [8.614, 8.589, 6.227], [4.498, 7.274, 9.906], [9.905, 7.649, 11.202], [2.465, 8.86, 5.259], [2.935, 0.21, 10.971], [4.875, 9.823, 4.296], [9.713, 2.408, 5.713], [8.835, 6.184, 1.916], [6.678, 10.682, 2.512], [9.296, 6.65, 4.756], [1.841, 8.266, 0.074], [0.607, 0.668, 9.283], [9.563, 1.912, 9.756], [11.103, 9.079, 4.529], [7.438, 7.943, 3.385], [7.15, 10.56, 6.691], [0.155, 4.129, 4.683], [8.497, 4.272, 4.261], [0.801, 1.747, 0.656], [4.653, 2.811, 1.65], [4.841, 7.114, 6.915], [4.525, 10.042, 7.102], [1.14, 7.451, 2.961], [9.62, 9.918, 9.301], [3.135, 8.883, 2.421], [7.478, 2.999, 8.359], [5.888, 9.289, 8.95], [9.353, 10.782, 2.464], [3.969, 6.525, 1.428], [1.4, 4.536, 7.647], [2.233, 2.923, 5.778], [10.447, 4.652, 10.922], [5.411, 4.989, 11.234], [6.76, 4.789, 6.629]], "Ta": [[6.06, 11.115, 8.291], [8.991, 10.086, 7.462], [9.233, 0.164, 10.424], [10.959, 0.376, 1.764], [1.497, 4.913, 5.783], [6.23, 3.766, 1.043], [5.34, 6.902, 0.158], [4.61, 1.201, 0.155], [8.684, 3.624, 9.501], [1.903, 1.583, 10.212], [4.326, 8.326, 8.278], [9.057, 6.052, 11.254], [10.448, 7.842, 5.736], [1.524, 9.247, 3.642], [0.355, 4.821, 9.242], [4.803, 9.88, 2.451], [2.163, 7.12, 1.406], [3.087, 10.629, 5.805], [7.892, 6.036, 3.579], [10.013, 3.094, 3.988], [3.8, 2.5, 6.975], [5.125, 5.2, 5.958], [7.883, 0.741, 1.977], [0.658, 3.768, 1.11]]}}, "structure_relaxed_by_dft": {"cubic_cell_side_angstrom": 11.329, "positions_angstrom": {"La": [[3.249, 2.071, 3.512], [0.268, 1.681, 7.029], [8.27, 8.809, 1.458], [6.412, 8.563, 5.468], [7.353, 2.747, 6.106], [0.476, 8.926, 9.65]], "O": [[0.488, 6.504, 6.008], [2.649, 1.944, 8.319], [6.607, 4.866, 2.464], [10.774, 10.716, 11.32], [2.362, 11.026, 3.987], [0.415, 6.581, 9.228], [0.739, 10.25, 2.213], [7.925, 0.109, 8.773], [1.298, 3.538, 10.33], [5.501, 0.459, 10.013], [1.717, 11.193, 6.728], [5.549, 8.627, 1.159], [10.007, 0.008, 6.697], [10.454, 3.84, 2.136], [1.289, 5.551, 0.781], [7.916, 3.916, 0.063], [4.158, 0.202, 1.836], [7.244, 6.959, 0.118], [3.693, 2.573, 10.667], [7.897, 10.801, 0.144], [8.237, 1.93, 3.303], [11.045, 1.508, 3.287], [6.596, 1.732, 0.763], [3.133, 5.463, 5.171], [2.6, 8.765, 8.499], [6.104, 6.218, 4.622], [5.035, 3.398, 5.274], [8.482, 5.639, 9.532], [10.158, 4.004, 8.295], [1.882, 3.538, 2.409], [9.415, 1.361, 0.844], [5.419, 1.463, 7.494], [4.164, 4.256, 7.509], [3.994, 1.009, 5.512], [10.709, 8.773, 7.392], [8.613, 8.55, 6.276], [4.523, 7.261, 9.9], [9.912, 7.646, 11.242], [2.475, 8.834, 5.265], [2.943, 0.201, 10.879], [4.858, 9.823, 4.292], [9.694, 2.389, 5.682], [8.841, 6.18, 1.964], [6.651, 10.693, 2.492], [9.282, 6.626, 4.789], [1.868, 8.232, 0.068], [0.525, 0.731, 9.235], [9.515, 1.963, 9.766], [11.092, 9.041, 4.539], [7.443, 7.964, 3.414], [7.178, 10.563, 6.688], [0.137, 4.096, 4.647], [8.463, 4.272, 4.274], [0.83, 1.725, 0.661], [4.674, 2.775, 1.688], [4.843, 7.13, 6.927], [4.569, 10.044, 7.085], [1.115, 7.412, 2.947], [9.613, 9.889, 9.316], [3.136, 8.828, 2.438], [7.372, 3.015, 8.435], [5.872, 9.338, 9.004], [9.348, 10.78, 2.448], [3.984, 6.474, 1.449], [1.292, 4.398, 7.582], [2.256, 2.896, 5.732], [10.441, 4.651, 10.908], [5.419, 4.954, 11.213], [6.753, 4.852, 6.697]], "Ta": [[6.081, 11.13, 8.276], [9.024, 10.078, 7.47], [9.265, 0.19, 10.396], [10.973, 0.342, 1.754], [1.476, 4.876, 5.739], [6.226, 3.77, 1.073], [5.346, 6.874, 0.172], [4.591, 1.213, 0.146], [8.624, 3.662, 9.526], [1.892, 1.586, 10.15], [4.338, 8.354, 8.304], [9.062, 6.035, 11.308], [10.443, 7.805, 5.762], [1.517, 9.192, 3.65], [0.308, 4.796, 9.2], [4.791, 9.862, 2.436], [2.18, 7.088, 1.409], [3.126, 10.616, 5.767], [7.862, 6.038, 3.613], [9.958, 3.063, 3.933], [3.829, 2.508, 6.934], [5.107, 5.241, 6.01], [7.873, 0.736, 1.913], [0.655, 3.745, 1.081]]}}, "run_times": ["melt and quench on the learned potential PET-MAD-S 1.6 (with VASP's single points, to correct its pressure), 6 runs (98 to 99 atoms): 5,753 to 19,646 s each on 4 vCPUs (AMD EPYC).", "r²SCAN+rVV10 relaxation in VASP, 6 runs (98 to 99 atoms): 808 to 2,446 s each on 16 vCPUs (AMD EPYC, Intel Xeon).", "r²SCAN response to a field in VASP, 4 runs (98 to 99 atoms): 2,700 to 4,158 s each on 16 vCPUs (AMD EPYC, Intel Xeon).", "r²SCAN+rVV10 force constants in VASP, 4 runs (98 to 99 atoms): 918 to 1,286 s each on 16 vCPUs (AMD EPYC).", "r²SCAN+rVV10 elastic constants in VASP, 6 runs (98 to 99 atoms): 1,095 to 2,349 s each on 16 vCPUs (AMD EPYC, Intel Xeon).", "HSE06 levels in VASP, 4 runs (98 to 99 atoms): 361 to 589 s each on 16 vCPUs (AMD EPYC).", "r²SCAN optical spectrum in VASP, 4 runs (98 to 99 atoms): 1,024 to 1,320 s each on 16 vCPUs (AMD EPYC)."]}